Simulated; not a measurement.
{"formula": "AgGa2Br8", "space_group": "C2/m", "property": "magnetic ground state among collinear orders", "method": {"name": "r²SCAN+rVV10", "program": "dft", "known_error": "On insulators without a U in our tests, it told rightly whether a magnet has a net moment or is an antiferromagnet in 124 of 135, missed measured ordered moments by 0.4 μB on average, and gave an order to 9 of 22 that really have none. Its competing phases and elements may have used any of our builds. Put on one zero, their energies agreed within 0.13 meV per atom in nine of ten, but about one magnetic run in fifty ended in another state."}, "notes": ["The moments are spins alone, and a site's is that within a sphere whose radius is about 0.4 of its atom's shortest bond.", "A label such as Br3 counts that element's sites, in the structure's order."], "caution": "Some of these results are doubtful; see the notes after them.", "values": {"magnetic_order": "antiferromagnetic", "kind_of_order_is_decided_in_this_method": true, "net_moment_μB_per_formula_unit": 0.0, "site_moments_μB": {"Ag": [0.3, -0.3], "Br3": [0.11, -0.11]}, "list_of_orders": [{"order": "the ground state's order (spins opposed in all of the Ag–Ag pairs at 6.46 Å and none at 7.58 Å)", "energy_meV_per_magnetic_atom": -2.5}, {"order": "spins opposed in none of the Ag–Ag pairs at 6.46 Å and all at 7.58 Å", "energy_meV_per_magnetic_atom": -1.3}, {"order": "spins opposed in all of the Ag–Ag pairs at 6.46 Å and half at 7.58 Å", "energy_meV_per_magnetic_atom": -0.6}, {"order": "spins opposed in none of the Ag–Ag pairs at 6.46 Å and half at 7.58 Å", "energy_meV_per_magnetic_atom": -0.4}, {"order": "parallel spins", "energy_meV_per_magnetic_atom": 0}]}, "structure": {"cell": {"a": 12.192, "b": 9.026, "c": 6.455, "beta": 87.25}, "sites": [["Ag", "2a", 0, 0, 0], ["Ga", "4i", 0.2109, 0, 0.345], ["Br", "4i", 0.2019, 0, 0.704], ["Br", "4i", 0.3885, 0, 0.2164], ["Br", "8j", 0.1036, 0.1987, 0.216]], "relaxed_in": "r²SCAN+rVV10", "starting_structure": "a calculated one from the Alexandria database"}, "ground_state": {"method": "r²SCAN+rVV10", "program": "dft", "energy_above_hull_meV_per_atom": 4}, "notes_on_the_results": {"notes": ["By their coarse meshes of k-points, the list's energies can be several meV off.", "Spins are opposed in all of the Ag–Ag pairs at 6.46 Å and in none at 7.58 Å. The spins form alternating (001) layers, 6.4 Å apart. With its spins parallel, the net moment is 1.00 μB per formula unit, which counts the spin outside the spheres too.", "This is the lowest state found from 11 collinear starts. The list's distances and energies, per Ag, are from rougher runs with fewer k-points, on the structure relaxed from parallel spins. With the full k-points, and relaxed only where that promised a gain, this state lies 2.5 meV per Ag below parallel spins. Relaxing this order promised next to no gain, so its structure is the one to which the parallel start relaxed. The list leaves out further states, from +1.1 up.", "In r²SCAN+rVV10, a gap as narrow as this crystal's is often half the real one, or less."]}}